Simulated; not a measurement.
{"formula": "Nb2W3Mo", "space_group": "Cmmm", "property": "relaxed structure and formation energy", "method": {"name": "r²SCAN", "program": "our DFT code", "known_error": "On alloys and other crystals with few anions or none in our tests, it missed measured formation enthalpies by 0.05 eV per atom and volumes by 1.5% on average. Its competing phases and elements may have used any of our builds. Put on one zero, their energies agreed within 0.13 meV per atom in nine of ten, but about one magnetic run in fifty ended in another state."}, "notes": ["A learned potential took the relaxation's first steps, and DFT finished it. No distortion of lower symmetry was looked for, except any that an order of spins or orbitals brings, so the crystal may be unstable against one.", "The values with spin–orbit coupling rest on a further run, with no atom moved. All the others leave it out. In our tests on six compounds, our DFT code and VASP differed by 0.01 eV per atom on average in the coupling's effect on the formation energy.", "The hull is built from a list of measured and predicted phases of these elements, in the same method. Most of those were relaxed by a learned potential and then loosely by DFT, which in a few left the potential's cell as it was.", "In our tests the cohesive energies of 22 transition metals missed by 0.4 eV per atom on average, and a compound carries its elements' errors in proportion.", "The states at the Fermi level are averaged over about 0.1 eV.", "A label such as Nb1 counts that element's sites, in the structure's order.", "The formation energy is relative to bcc Nb, bcc W and bcc Mo.", "Our list of phases has no other structure of this formula, so none was compared."], "values": {"formation_energy_eV_per_atom": -0.051, "energy_above_hull_meV_per_atom": 35, "cohesive_energy_eV_per_atom": 7.12, "band_gap_eV": 0.0, "states_at_fermi_level_per_eV_per_atom": 0.44, "unenhanced_sommerfeld_coefficient_mJ_per_K2_per_mol_of_atoms": 1.03, "density_g_per_cm3": 14.02, "volume_Å3_per_atom": 16.45, "magnetic_order": "none", "formation_energy_with_spin_orbit_eV_per_atom": -0.04, "band_gap_with_spin_orbit_eV": 0.0, "states_at_fermi_level_with_spin_orbit_per_eV_per_atom": 0.42, "dimensions_of_bonding": 3, "is_polar": false, "nearest_neighbours_Å": {"W–Mo": 2.74, "Nb–W": 2.76}, "neighbours": {"Nb1": "8 W (4 at 2.79 and 4 at 2.81 Å) and 6 Nb (4 at 3.20 and 2 at 3.21 Å)", "Nb2": "8 W (4 at 2.76 and 4 at 2.77 Å), 4 Mo at 3.20 Å and 2 Nb at 3.21 Å", "Nb3": "8 W (2 at 2.77 and 6 at 2.79 Å), 4 Nb at 3.20 Å and 2 Mo at 3.21 Å", "W1": "6 Nb (2 at 2.76 and 4 at 2.79 Å), 2 Mo at 2.77 Å and 6 W (1 at 3.17, 4 at 3.21 and 1 at 3.25 Å)", "W2": "3 Mo (1 at 2.74 and 2 at 2.76 Å), 5 Nb (2 at 2.77, 2 at 2.79 and 1 at 2.81 Å) and 6 W at 3.15 to 3.27 Å", "Mo": "8 W (2 at 2.74, 4 at 2.76 and 2 at 2.77 Å), 2 Mo at 3.20 Å and 4 Nb (2 at 3.20 and 2 at 3.21 Å)"}, "lowest_mixture_of_other_formulas": [{"formula": "NbW3", "space_group": "Fm-3m", "share_of_atoms": 0.444, "formation_energy_eV_per_atom": -0.062, "structure_is_by_analogy": true}, {"formula": "Nb3W2Mo3", "space_group": "Immm", "share_of_atoms": 0.444, "formation_energy_eV_per_atom": -0.117, "structure_is_by_analogy": true}, {"formula": "NbW", "space_group": "Fd-3m", "share_of_atoms": 0.111, "formation_energy_eV_per_atom": -0.058, "structure_is_from": "OQMD"}], "energy_above_that_mixture_meV_per_atom": 35}, "structure": {"cell": {"a": 4.529, "b": 13.583, "c": 6.418}, "sites": [["Nb", "2a", 0, 0, 0], ["Nb", "2d", 0, 0, 0.5], ["Nb", "4i", 0, 0.3331, 0], ["W", "4l", 0, 0.5, 0.2532], ["W", "8n", 0, 0.168, 0.2544], ["Mo", "4j", 0, 0.333, 0.5]], "relaxed_in": "r²SCAN", "before_relaxation": {"source": "a calculated one from the Alexandria database", "space_group": "Cmmm", "cell": {"a": 4.549, "b": 13.647, "c": 6.45}, "sites": [["Nb", "2a", 0, 0, 0], ["Nb", "2d", 0, 0, 0.5], ["Nb", "4i", 0, 0.3331, 0], ["W", "4l", 0, 0.5, 0.2531], ["W", "8n", 0, 0.168, 0.2544], ["Mo", "4j", 0, 0.333, 0.5]]}}, "notes_on_the_results": {"notes": ["No lower state came from starting with parallel spins."]}, "run_times": {"relaxation_and_ground_state": ["The learned potential PET-MAD, first guess at the structure, which DFT may not use (12 atoms): 12 s on 4 vCPUs (AMD EPYC).", "Our DFT code, r²SCAN single point, 5 runs (12 atoms): from 13 s (160 k-points, light settings) to 38 s (432 k-points) on 4 vCPUs (Intel Xeon), summing to 2.5 min.", "Our DFT code, r²SCAN relaxation, 2 runs (12 atoms, 4 steps): 17 s (192 k-points) and 30 s (432 k-points) on 16 vCPUs (Intel Xeon).", "Our DFT code, r²SCAN single point with band energies (12 atoms, 216 k-points, bands at 214 k-points): 11 s on 16 vCPUs (Intel Xeon).", "Our DFT code, r²SCAN single point with density of states (12 atoms, 135 k-points, 1,080-point k-mesh for the density of states): 14 s on 16 vCPUs (Intel Xeon).", "Our DFT code, r²SCAN+SOC single point with density of states (12 atoms, 135 k-points, 1,080-point k-mesh for the density of states): 72 s on 16 vCPUs (Intel Xeon).", "Together these used 49 vCPU-minutes."]}}